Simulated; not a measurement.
{"formula": "NiPdAu2Bi6", "space_group": "P2_1/c", "property": "orbital make-up of the electronic states", "method": {"name": "r²SCAN+rVV10, with Löwdin's projections of the states", "program": "our DFT code", "known_error": "In our tests on 61 crystals, our DFT code and VASP agreed within 0.05 eV on a centre and 1 point on a share nine times in ten, but another choice of orbitals often changes a share by 10 to 60% of itself, and typically moves a centre by 0.1 eV, or by 0.3 for an early metal's d and 0.7 for a metal's p."}, "notes": ["Our DFT code projects the states on free atoms' orbitals, made orthogonal by Löwdin's method, and our own script averages over energy, so counts and shares are approximate.", "A shell's centre is the mean energy of the middle 80% of its filled states, over all its element's atoms, and its marks are the means around their 10% and 90% points. Its count includes its share of the bonds, so a formally empty shell has one too.", "Energies are from the Fermi level, and states are counted down to −12 eV, or −17 for Bi 6s and Bi 6p. A shell may have gaps between its marks, so its centre is a mean and needn't be a level. Weight in a distant band can pull a mark far out, and the centre too.", "Densities of states are of both spins, and are converged to about 5%, except beside narrow peaks and in dips. Those at the Fermi level are averaged over about 0.1 eV, so beside a steep edge they take in its tail.", "The rest of the states lies in shells that aren't named, such as most elements' outer s, or in no orbital, as between the atoms. Most metals' empty p shells aren't projected on, so their neighbours' counts and shares take in part of that weight.", "These states are calculated without spin–orbit coupling, which would split Au 5d and Bi 6p."], "structure": {"cell": {"a": 7.368, "b": 6.834, "c": 11.885, "beta": 124.77}, "sites": [["Ni", "2a", 0, 0, 0], ["Pd", "2d", 0.5, 0, 0.5], ["Au", "4e", 0.3448, 0.1626, 0.8093], ["Bi", "4e", 0.0701, 0.5099, 0.743], ["Bi", "4e", 0.2245, 0.6632, 0.0805], ["Bi", "4e", 0.3792, 0.1714, 0.0843]], "relaxed_in": "r²SCAN+rVV10", "starting_structure": "a calculated one from the Alexandria database"}, "values": {"filled_shells": {"Ni 3d": {"electrons_per_atom": 8.9, "centre_eV": -1.99, "lower_mark_eV": -3.1, "upper_mark_eV": -1.0}, "Pd 4d": {"electrons_per_atom": 9.3, "centre_eV": -3.14, "lower_mark_eV": -4.7, "upper_mark_eV": -1.8}, "Au 5d": {"electrons_per_atom": 9.6, "centre_eV": -4.84, "lower_mark_eV": -5.6, "upper_mark_eV": -3.3}, "Bi 6s": {"electrons_per_atom": 1.9, "centre_eV": -11.0, "lower_mark_eV": -12.5, "upper_mark_eV": -5.2}, "Bi 6p": {"electrons_per_atom": 3.2, "centre_eV": -3.16, "lower_mark_eV": -6.5, "upper_mark_eV": -0.6}}, "states_at_the_fermi_level_per_eV_per_atom": 0.46, "mean_states_per_eV_per_atom_in_ranges_from_the_fermi_level": {"−1.5 to 0 eV": 0.57, "−0.3 to 0 eV": 0.47, "0 to 0.3 eV": 0.44, "0 to 1.5 eV": 0.43}, "shares_at_the_fermi_level_percent": {"Bi 6p": 66, "Ni 3d": 9, "Bi 6s": 6, "Pd 4d": 5, "Au 5d": 5, "the rest": 9}, "states_at_the_fermi_level_per_eV_per_atom_of_its_element": {"Ni 3d": 0.43, "Pd 4d": 0.24, "Au 5d": 0.11, "Bi 6s": 0.044, "Bi 6p": 0.51}}, "ground_state": {"method": "r²SCAN+rVV10", "program": "our DFT code", "energy_above_hull_meV_per_atom": 52, "magnetic_order": "none"}, "notes_on_the_results": {"notes": ["Within 1.5 eV of the Fermi level the density of states, per eV and atom and averaged over about 0.1 eV, is highest (0.85) at the lower end of that range. Within 1.5 eV of the Fermi level it is lowest (0.36) at +0.90 eV."]}, "run_times": {"this_property": ["Our DFT code, r²SCAN+rVV10 single point with density of states (20 atoms, 100 k-points, 630-point k-mesh for the density of states): 3.8 min on 16 vCPUs (Intel Xeon)."]}}